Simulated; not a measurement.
{"formula": "Sr6Nb2O11", "space_group": "P1", "property": "dielectric response", "method": {"name": "r²SCAN perturbation theory, at 0 K", "program": "dft", "known_error": "In our tests against measurements, in r²SCAN, electronic permittivities under 5, in transition metals' compounds, were typically 10% off (4 crystals), and static ones under 20 were 4% off (85, mostly measured at room temperature)."}, "notes": ["The indices and the reflectance, at normal incidence, hold well below the gap and above the vibrations, and the polarisability is by Clausius and Mossotti's relation. A single permittivity is a mean over directions, and the single index and the reflectance follow from the mean electronic permittivity. The principal indices are listed lowest first, and the birefringence is their spread.", "Tensors have x along a and y in the plane of a and b, and a Born tensor is that of the atom at its site's listed position, with a row for each direction of the field. An element's sites are numbered in the structure's order.", "The listed frequencies are harmonic, at Γ and transverse, with each degenerate set given once. Stability away from Γ wasn't calculated.", "The static permittivity is for a cell that keeps its shape, so it leaves out any part from a piezoelectric strain.", "The remaining notes are on the crystal's structure and ground state.", "In a wide-gap oxide of Ti, V, Nb, Ta, Mo or W, the gap in r²SCAN is typically 0 to 15% below the measured edge of absorption, by our tests."], "structure": {"cell": {"a": 5.952, "b": 5.962, "c": 19.284, "alpha": 81.7, "beta": 82.42, "gamma": 60.09}, "sites": [["Sr", "1a", 0, 0, 0], ["Sr", "1a", 0.0257, 0.081, 0.8166], ["Sr", "1a", 0.177, 0.2625, 0.402], ["Sr", "1a", 0.2273, 0.3586, 0.2186], ["Sr", "1a", 0.3091, 0.3161, 0.0301], ["Sr", "1a", 0.3882, 0.4441, 0.689], ["Sr", "1a", 0.4734, 0.5877, 0.5004], ["Sr", "1a", 0.5252, 0.6342, 0.3178], ["Sr", "1a", 0.6641, 0.7178, 0.9011], ["Sr", "1a", 0.6924, 0.7954, 0.7183], ["Sr", "1a", 0.8271, 0.8905, 0.5292], ["Sr", "1a", 0.8774, 0.0428, 0.1888], ["Nb", "1a", 0.0281, 0.2454, 0.6093], ["Nb", "1a", 0.342, 0.3997, 0.8596], ["Nb", "1a", 0.6742, 0.6796, 0.1093], ["Nb", "1a", 0.8483, 0.9568, 0.359], ["O", "1a", 0.0065, 0.6797, 0.1093], ["O", "1a", 0.0528, 0.5182, 0.7954], ["O", "1a", 0.0836, 0.0691, 0.2964], ["O", "1a", 0.0968, 0.6719, 0.9236], ["O", "1a", 0.1479, 0.7031, 0.4167], ["O", "1a", 0.1601, 0.0632, 0.529], ["O", "1a", 0.1831, 0.4761, 0.5817], ["O", "1a", 0.2153, 0.1081, 0.6901], ["O", "1a", 0.2337, 0.1548, 0.9126], ["O", "1a", 0.4443, 0.6453, 0.802], ["O", "1a", 0.4863, 0.8041, 0.0288], ["O", "1a", 0.5194, 0.0392, 0.1369], ["O", "1a", 0.5411, 0.5553, 0.1898], ["O", "1a", 0.5443, 0.2005, 0.3047], ["O", "1a", 0.5903, 0.1199, 0.7984], ["O", "1a", 0.6244, 0.8425, 0.422], ["O", "1a", 0.6283, 0.2911, 0.9244], ["O", "1a", 0.6967, 0.5777, 0.6097], ["O", "1a", 0.7522, 0.2404, 0.4214], ["O", "1a", 0.7976, 0.0904, 0.6361], ["O", "1a", 0.9023, 0.32, 0.0817], ["O", "1a", 0.9294, 0.6883, 0.2941]], "relaxed_in": "r²SCAN", "starting_structure": "a calculated one from the Alexandria database"}, "values": {"static_permittivity": 16.1, "electronic_permittivity": 3.75, "ionic_permittivity": 12.4, "refractive_index": 1.94, "principal_refractive_indices": [1.923, 1.943, 1.945], "birefringence": 0.022, "reflectance_below_the_gap": 0.102, "electronic_polarisability_Å3_per_formula_unit": 33.4, "static_permittivity_tensor": [[15.9, 0.6, 0.3], [0.6, 18.1, -0.4], [0.3, -0.4, 14.4]], "electronic_permittivity_tensor": [[3.73, 0.04, -0.01], [0.04, 3.75, 0], [-0.01, 0, 3.78]], "born_charges_e": [{"site": "Sr1", "mean": 2.78, "tensor": [[2.64, 0.05, -0.19], [0.24, 2.74, 0.13], [0.16, 0.03, 2.96]]}, {"site": "Sr2", "mean": 2.46, "tensor": [[2.66, 0.07, 0.03], [-0.01, 2.55, 0.02], [-0.11, 0.02, 2.17]]}, {"site": "Sr3", "mean": 2.46, "tensor": [[2.69, -0.01, -0.12], [0.05, 2.51, 0.04], [-0.11, -0.12, 2.17]]}, {"site": "Sr4", "mean": 2.78, "tensor": [[2.64, -0.07, 0.16], [-0.26, 2.75, 0.12], [-0.16, 0.03, 2.95]]}, {"site": "Sr5", "mean": 2.44, "tensor": [[2.11, -0.24, -0.27], [-0.21, 2.31, -0.11], [-0.2, -0.12, 2.9]]}, {"site": "Sr6", "mean": 2.43, "tensor": [[2.44, -0.03, -0.06], [-0.05, 1.92, 0.26], [-0.02, 0.18, 2.94]]}, {"site": "Sr7", "mean": 2.79, "tensor": [[2.82, 0.12, -0.07], [-0.1, 2.59, -0.22], [-0.13, 0.12, 2.97]]}, {"site": "Sr8", "mean": 2.45, "tensor": [[2.57, -0.03, -0.1], [0.07, 2.6, 0.02], [0.05, 0.09, 2.17]]}, {"site": "Sr9", "mean": 2.45, "tensor": [[2.61, 0.04, 0.07], [-0.07, 2.58, 0.04], [-0.07, 0.09, 2.17]]}, {"site": "Sr10", "mean": 2.79, "tensor": [[2.64, -0.04, -0.23], [0.19, 2.77, 0.05], [0.09, -0.15, 2.97]]}, {"site": "Sr11", "mean": 2.43, "tensor": [[2.04, 0.2, 0.22], [0.23, 2.33, -0.16], [0.19, -0.09, 2.93]]}, {"site": "Sr12", "mean": 2.44, "tensor": [[2.11, 0.24, 0.24], [0.21, 2.31, -0.11], [0.18, -0.12, 2.9]]}, {"site": "Nb1", "mean": 4.8, "tensor": [[5.54, 0.9, -0.05], [0.9, 4.5, 0], [-0.28, -0.13, 4.36]]}, {"site": "Nb2", "mean": 6.11, "tensor": [[6.21, 0.11, -0.14], [0, 6.19, 0.03], [-0.09, 0.05, 5.93]]}, {"site": "Nb3", "mean": 4.84, "tensor": [[4.02, 0, -0.01], [0.01, 6.03, 0.14], [0, 0.37, 4.46]]}, {"site": "Nb4", "mean": 6.1, "tensor": [[6.21, -0.07, 0.08], [0.05, 6.17, -0.02], [0.09, -0.03, 5.93]]}, {"site": "O1", "mean": -2.17, "tensor": [[-2.92, 0, 0], [0, -1.88, -0.16], [0, -0.16, -1.72]]}, {"site": "O2", "mean": -2.46, "tensor": [[-2.97, 0.48, -0.84], [0.47, -1.89, 0.29], [-0.78, 0.26, -2.52]]}, {"site": "O3", "mean": -2.45, "tensor": [[-3.04, -0.44, 0.77], [-0.4, -1.87, 0.31], [0.69, 0.28, -2.43]]}, {"site": "O4", "mean": -2.52, "tensor": [[-1.89, 0.33, 0.21], [0.32, -3.13, -1.0], [0.17, -0.87, -2.53]]}, {"site": "O5", "mean": -2.5, "tensor": [[-2.58, 0.74, -0.71], [0.74, -2.48, 0.59], [-0.61, 0.51, -2.43]]}, {"site": "O6", "mean": -2.16, "tensor": [[-1.45, -0.17, 0.07], [-0.2, -2.12, -1.07], [0.11, -1.18, -2.91]]}, {"site": "O7", "mean": -2.42, "tensor": [[-3.01, -0.92, 0.35], [-0.81, -2.21, 0.53], [0.44, 0.55, -2.04]]}, {"site": "O8", "mean": -2.15, "tensor": [[-2.1, 0.19, -0.88], [0.22, -1.45, 0.57], [-0.96, 0.68, -2.92]]}, {"site": "O9", "mean": -2.51, "tensor": [[-2.71, -0.78, 0.65], [-0.86, -2.45, 0.62], [0.63, 0.62, -2.39]]}, {"site": "O10", "mean": -2.52, "tensor": [[-2.68, -0.78, 0.76], [-0.82, -2.51, 0.63], [0.64, 0.58, -2.39]]}, {"site": "O11", "mean": -2.14, "tensor": [[-1.77, 0.34, -0.88], [0.47, -1.75, 0.51], [-1.07, 0.47, -2.91]]}, {"site": "O12", "mean": -2.43, "tensor": [[-1.69, 0, -0.23], [-0.14, -3.57, -0.59], [-0.26, -0.66, -2.04]]}, {"site": "O13", "mean": -2.15, "tensor": [[-1.79, -0.35, 0.9], [-0.47, -1.75, 0.52], [1.07, 0.48, -2.92]]}, {"site": "O14", "mean": -2.52, "tensor": [[-2.68, 0.74, -0.66], [0.84, -2.45, 0.64], [-0.65, 0.64, -2.42]]}, {"site": "O15", "mean": -2.5, "tensor": [[-1.9, 0.39, 0.2], [0.34, -3.07, -0.95], [0.14, -0.85, -2.52]]}, {"site": "O16", "mean": -2.51, "tensor": [[-3.09, -0.52, 0.95], [-0.46, -1.9, 0.41], [0.87, 0.34, -2.54]]}, {"site": "O17", "mean": -2.45, "tensor": [[-3.01, 0.41, -0.79], [0.36, -1.85, 0.34], [-0.73, 0.29, -2.49]]}, {"site": "O18", "mean": -2.17, "tensor": [[-2.13, 0.47, 0.09], [0.47, -2.69, 0.04], [0.13, 0.05, -1.7]]}, {"site": "O19", "mean": -2.47, "tensor": [[-1.84, -0.34, -0.23], [-0.29, -3.11, -0.86], [-0.19, -0.8, -2.46]]}, {"site": "O20", "mean": -2.42, "tensor": [[-3.17, -0.72, 0.62], [-0.83, -2.05, 0.03], [0.7, 0.1, -2.03]]}, {"site": "O21", "mean": -2.43, "tensor": [[-1.69, 0, 0.23], [0.14, -3.56, -0.59], [0.26, -0.67, -2.04]]}, {"site": "O22", "mean": -2.51, "tensor": [[-1.87, -0.32, -0.18], [-0.34, -3.11, -1.02], [-0.18, -0.88, -2.55]]}], "infrared_active_frequencies_cm-1": [46, 47, 56, 58, 82, 83, 89, 90, 94, 97, 103, 107, 110, 111, 116, 119, 126, 129, 133, 134, 136, 139, 142, 143, 147, 148, 151, 153, 156, 158, 159, 161, 163, 164, 166, 168, 172, 175, 178, 180, 183, 185, 188, 191, 192, 196, 198, 201, 205, 212, 217, 217, 222, 229, 236, 238, 246, 252, 255, 262, 267, 268, 274, 276, 285, 295, 303, 315, 318, 324, 328, 336, 342, 347, 354, 358, 375, 385, 390, 391, 393, 393, 395, 398, 413, 425, 433, 465, 471, 473, 475, 481, 486, 497, 502, 503, 505, 512, 523, 524, 536, 582, 607, 609, 666, 723, 726, 728, 754, 776, 778], "permittivity_that_each_adds": [0.02, 0.01, 0.03, 0.0, 0.19, 0.23, 0.15, 0.1, 0.11, 0.04, 0.04, 0.07, 0.06, 0.16, 0.13, 0.03, 0.02, 0.03, 0.01, 0.03, 0.0, 0.04, 0.2, 0.11, 0.04, 0.24, 0.16, 0.21, 0.0, 0.1, 0.42, 0.13, 0.08, 0.38, 0.17, 0.14, 0.16, 0.16, 0.27, 0.81, 0.07, 0.33, 0.54, 0.1, 0.18, 0.24, 0.12, 0.05, 0.14, 0.12, 0.01, 0.53, 0.05, 0.02, 0.05, 0.08, 0.0, 0.01, 0.03, 0.0, 0.0, 0.0, 0.01, 0.01, 0.02, 0.01, 0.03, 0.43, 0.44, 0.4, 0.65, 0.59, 0.0, 0.01, 0.1, 0.1, 0.04, 0.08, 0.01, 0.01, 0.03, 0.01, 0.0, 0.05, 0.0, 0.01, 0.01, 0.07, 0.13, 0.11, 0.02, 0.07, 0.01, 0.11, 0.01, 0.06, 0.1, 0.12, 0.04, 0.04, 0.13, 0.23, 0.07, 0.03, 0.0, 0.04, 0.0, 0.0, 0.0, 0.01, 0.01], "other_optical_frequencies_cm-1": [], "highest_polar_longitudinal_frequency_cm-1": 784}, "ground_state": {"method": "r²SCAN", "program": "dft", "energy_above_hull_meV_per_atom": 0, "magnetic_order": "none"}, "notes_on_the_results": {"notes": ["Of the 12.4 that the ions add to the mean permittivity, 0.81 comes from the vibration at 180 cm⁻¹ (kinetic energy 51% Sr, 38% O and 12% Nb). The lowest vibration that adds 0.1 or more is at 82 cm⁻¹ (70% Sr, 19% O and 11% Nb), and adds 0.19. The polar vibrations' mean frequency, weighted by what each adds and taken over inverse squares, is 176 cm⁻¹. That leaves out those under 82 cm⁻¹, which together add only 0.06.", "The lowest optical vibration's kinetic energy is 65% Sr, 18% Nb and 17% O, and the highest one's 98% O."]}, "run_times": {"this_property": ["r²SCAN DFPT Γ-point phonons, permittivity and Born charges with their ground state (38 atoms, 16 k-points, further k-points of its own for the field's response): 7.5 min on 16 vCPUs (Intel Xeon)."]}}